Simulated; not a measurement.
{"reaction": "[GaH2(NH2)]2 → 2 GaH2(NH2)", "what": "Splitting the dimer of amidodihydridogallium, in the gas", "ligands": {"NH2": "amido"}, "about": "Each species is calculated as one uncharged molecule in vacuum, in its lowest form found, whatever its form in a real solid, liquid or vapour. Molecules are chosen to fill series, and some have never been made.", "series": ["Splitting the dimer of MH2(NH2), in the gas", "Splitting the dimer of Ga(NH2)Z2, in the gas", "Splitting the dimer of GaH2Z, in the gas"], "method": {"program": "The DFT code, in Gaussian basis sets, with all electrons and scalar relativity (X2C).", "structures": "Shapes, conformers and spins were searched with the learned potential OrbMol-v2. The lowest few of each spin were then relaxed in PBE0-D3(BJ), which also gave the harmonic vibrations. That used x2c-TZVPPall on C and H, and the energies' basis on other atoms.", "energies": "Single points on those structures, each with a search for lower electronic states, in x2c-TZVPPall (quadruple zeta from K on) with added diffuse functions, and with no counterpoise correction. Open shells are unrestricted, and so is a singlet where that lowers it. Each species has the spin that is lowest in ωB97M-V, which is the main method. ωB97M(2) is a double hybrid.", "CCSD(T)": "On restricted Hartree–Fock orbitals, in x2c-TZVPPall, plus MP2's change on going to x2c-QZVPPall with added diffuse functions. Hf to Hg instead have cc-pwCVTZ-PP and cc-pwCVQZ-PP, with core potentials. The valence is correlated, with any shells just under it, and the rest is frozen. It isn't extrapolated to a complete basis.", "thermal_terms": "An ideal gas at 1 bar, of rigid rotors with PBE0-D3(BJ)'s unscaled harmonic vibrations. The entropy of modes under about 100 cm⁻¹ is damped by Grimme's formula. Only one conformer counts, so entropies and free energies of floppy molecules are rough. All the methods share these terms, and the spin–orbit shift.", "charges_and_bond_orders": "Intrinsic charges and spin populations come from the DFT code's own form of intrinsic atomic orbitals, and bond orders are Wiberg–Mayer indices in similar orbitals.", "spin_orbit_coupling": "Only degenerate radicals' first-order lowering is counted, from their PBE0 orbitals, or for a free atom from the DFT code's built-in PBE atom."}, "check_against_measurements": "This reaction counts as unchecked, as the check had too few cases like it. On 20 measured enthalpies of splitting dimers (halides of Li, Na, K, Al, Ga, In, Sn and Fe, and Al2Me6), ωB97M-V is off by a mean of 5 kJ/mol (3.1%), and passes the marks that were set beforehand.", "check_of_the_search": "Of 139 random reactions that were searched again, with 2.5 times the effort and other random starts, 0 of 263 species and 2 of 32 saddles came out over 4 kJ/mol lower. The largest fall in a barrier was 41 kJ/mol (13%). The reaction enthalpies moved by a mean of 0.1 kJ/mol (0.04%). That leaves out 1 whose repeat hadn't ended.", "products_less_reactants": {"enthalpy_at_298_K_kJ_per_mol": {"ωB97M-V": 184.6, "PBE0-D3(BJ)": 189.4, "r²SCAN-D4": 191.8, "ωB97M(2)": 190.0, "CCSD(T)": 192.7}, "agreement": "The 5 values agree on its sign. They span 8 kJ/mol, or 4% of ωB97M-V's.", "its_parts_kJ_per_mol": {"ωB97M-V electronic energy": 195.6, "spin–orbit shift": 0.0, "PBE0-D3(BJ) zero-point energy": -16.1, "heating to 298 K": 5.2}, "PBE0-D3(BJ)_entropy_at_298_K_J_per_mol_K": 189, "ωB97M-V_Gibbs_energy_at_1_bar_kJ_per_mol": {"298 K": 128, "500 K": 89, "700 K": 51}, "D3(BJ)_dispersion's_part_of_PBE0's_value_kJ_per_mol": 11.2}, "ceilings_on_the_rate": {"method": "A rough ceiling, as no path was searched: the equilibrium constant, times the rate at which the two products would rejoin if every collision of hard spheres 5 Å across did so, and at most kT/h. A barrier to rejoining, a change of spin or the need to line up makes the real rate lower, perhaps by powers of ten. It's the forward rate alone, in the high-pressure limit, so a small molecule at a reactor's pressure can be far slower, and a surface far faster. The rates aren't checked against measurements, and an error of 10 kJ/mol changes one 8-fold at 300 °C. The methods share their entropies, whose error can be tenfold too, and isn't in the spread.", "200 °C": {"log10_of_the_rate_per_s": {"ωB97M-V": -1.0, "PBE0-D3(BJ)": -1.5, "r²SCAN-D4": -1.8, "ωB97M(2)": -1.6, "CCSD(T)": -1.9}, "spread_across_methods_in_powers_of_ten": 0.9, "in_ωB97M-V": {"set_by": "the products' parting", "ΔH_kJ_per_mol": 184, "log10_of_the_prefactor_of_exp(−ΔH/RT)_per_s": 19.4}}, "300 °C": {"log10_of_the_rate_per_s": {"ωB97M-V": 2.6, "PBE0-D3(BJ)": 2.1, "r²SCAN-D4": 1.9, "ωB97M(2)": 2.1, "CCSD(T)": 1.8}, "spread_across_methods_in_powers_of_ten": 0.7, "in_ωB97M-V": {"set_by": "the products' parting", "ΔH_kJ_per_mol": 184, "log10_of_the_prefactor_of_exp(−ΔH/RT)_per_s": 19.3}}, "400 °C": {"log10_of_the_rate_per_s": {"ωB97M-V": 5.0, "PBE0-D3(BJ)": 4.7, "r²SCAN-D4": 4.5, "ωB97M(2)": 4.6, "CCSD(T)": 4.4}, "spread_across_methods_in_powers_of_ten": 0.6, "in_ωB97M-V": {"set_by": "the products' parting", "ΔH_kJ_per_mol": 183, "log10_of_the_prefactor_of_exp(−ΔH/RT)_per_s": 19.2}}}, "species": [{"species": "[GaH2(NH2)]2", "name": "amidodihydridogallium dimer", "formula": "H8Ga2N2", "spin": "singlet", "starts_relaxed": {"by the learned potential": 64, "by DFT, until clearly higher": 1}, "in_PBE0-D3(BJ)": {"bonds_to_the_centre": [{"ligand": "H", "count": 4, "distances_Å": {"Ga–H": 1.554}, "bond_order": 0.93, "relaxed_force_constant_N_per_m": 225, "ligand's_intrinsic_charge_e": -0.17}, {"ligand": "NH2", "count": 2, "binds": "bridging", "distances_Å": {"Ga–N": [2.01, 2.011]}, "sum_of_those_bonds'_orders": 1.17, "ligand's_intrinsic_charge_e": -0.24}], "angles_degrees": {"H–Ga–H": [126], "H–Ga–N": [109, 110], "N–Ga–N": [86]}, "distance_between_the_centres_Å": 2.931, "bond_order_between_the_centres": 0.05, "centre's_charge_e": {"intrinsic": 0.58, "Bader": 1.37}, "dipole_moment_D": 0.01, "highest_filled_level_eV": -7.83, "orbital_gap_eV": 7.27, "zero_point_energy_kJ_per_mol": 220.5, "entropy_at_298_K_J_per_mol_K": 338, "strongest_harmonic_infrared_bands_[cm⁻¹,km/mol]": [[462, 148], [704, 443], [730, 194], [848, 295], [1974, 783]], "atoms_Å": "Ga 0.000 0.000 0.000; H -1.175 -0.442 0.916; H 1.354 -0.747 -0.157; N -0.714 0.488 -1.815; H -1.688 0.251 -1.953; H -0.199 0.077 -2.583; Ga -0.375 2.454 -1.558; H -1.733 3.193 -1.394; H 0.796 2.901 -2.476; N 0.346 1.964 0.254; H 1.321 2.197 0.389; H -0.165 2.375 1.024"}}, {"species": "GaH2(NH2)", "name": "amidodihydridogallium", "formula": "H4GaN", "spin": "singlet", "starts_relaxed": {"by the learned potential": 24, "by DFT, until clearly higher": 3}, "in_PBE0-D3(BJ)": {"bonds_to_the_centre": [{"ligand": "H", "count": 2, "distances_Å": {"Ga–H": 1.545}, "bond_order": 0.94, "relaxed_force_constant_N_per_m": 235, "ligand's_intrinsic_charge_e": -0.16}, {"ligand": "NH2", "count": 1, "distances_Å": {"Ga–N": 1.804}, "bond_order": 1.12, "relaxed_force_constant_N_per_m": 385, "ligand's_intrinsic_charge_e": -0.31}], "angles_degrees": {"H–Ga–H": [127], "H–Ga–N": [117]}, "centre's_charge_e": {"intrinsic": 0.64, "Bader": 1.32}, "dipole_moment_D": 0.82, "highest_filled_level_eV": -7.45, "orbital_gap_eV": 6.63, "zero_point_energy_kJ_per_mol": 102.2, "entropy_at_298_K_J_per_mol_K": 264, "strongest_harmonic_infrared_bands_[cm⁻¹,km/mol]": [[304, 198], [623, 48], [694, 152], [772, 86], [2015, 294]], "atoms_Å": "Ga 0.000 0.000 0.000; H 0.080 -1.301 -0.830; H 1.064 1.118 0.080; N -1.495 0.239 0.981; H -1.666 1.041 1.562; H -2.258 -0.414 1.014"}}], "notes_on_the_results": {"remarks": ["The dimer is bridged by 2 NH2."]}, "run_times": ["search over shapes, conformers and spins, with the learned potential OrbMol-v2, 2 runs (6 to 12 atoms): 20 to 126 s each on 4 vCPUs (AMD EPYC, Intel Xeon).", "PBE0-D3(BJ) relaxations and vibrations, in the DFT code, 2 runs (6 to 12 atoms): 83 to 176 s each on 4 vCPUs (AMD EPYC).", "single points in four functionals, with PBE0's charges and bond orders, in the DFT code, 2 runs (6 to 12 atoms): 26 to 92 s each on 4 vCPUs (AMD EPYC).", "CCSD(T) in a triple-zeta basis, and MP2 in a quadruple-zeta one, in the DFT code (12 atoms): 41 s on 16 vCPUs (AMD EPYC).", "CCSD(T) in a triple-zeta basis, and MP2 in a quadruple-zeta one, in the DFT code (6 atoms): 10 s on 8 vCPUs (AMD EPYC)."]}